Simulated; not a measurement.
{"formula": "Cs2MnBr4", "space_group": "Pnma", "property": "electronic permittivity and Born charges", "method": {"name": "HSE06 perturbation theory, with the ions held, on the structure from r²SCAN+U+rVV10 (U = 1.7 eV on Mn), in its magnetic order", "program": "dft", "known_error": "In our tests of HSE06 on 15 magnetic insulators, beside four in which it gave no value or didn't finish, the electronic permittivity was typically 6% from the measured one, and no crystal's mean error was much over 10%, except in two compounds of Eu, whose values were 20 and 51% too high."}, "notes": ["The indices and the reflectance, at normal incidence, hold well below the gap and above the vibrations, and the polarisability is by Clausius and Mossotti's relation. A single permittivity is a mean over directions, and the single index and the reflectance follow from the mean electronic permittivity. The principal indices are listed lowest first, and the birefringence is their spread.", "Tensors have x along a and y in the plane of a and b, and a Born tensor is that of the atom at its site's listed position, with a row for each direction of the field. An element's sites are numbered in the structure's order.", "The structure's stability wasn't tested in HSE06.", "The remaining notes are on the crystal's structure and ground state.", "A real form can lie above another if it is made at high pressure or temperature. DFT can also misrank two forms, as r²SCAN puts rutile above anatase, and hcp Co above bcc.", "In our tests on five chlorides and bromides, the gap in r²SCAN with a U was up to 1.5 eV too narrow.", "r²SCAN+U+rVV10 can choose the wrong magnetic order, or give one to a crystal that really has none."], "caution": "The crystal's structure or ground state is in some doubt; see the notes after the results.", "structure": {"cell": {"a": 10.223, "b": 7.71, "c": 13.523}, "sites": [["Cs", "4c", 0.0232, 0.25, 0.1684], ["Cs", "4c", 0.3709, 0.25, 0.9056], ["Mn", "4c", 0.2704, 0.25, 0.5775], ["Br", "4c", 0.0129, 0.25, 0.8984], ["Br", "4c", 0.1838, 0.25, 0.4045], ["Br", "8d", 0.1706, 0.5101, 0.6556]], "relaxed_in": "r²SCAN+U+rVV10 (U = 1.7 eV on Mn)", "starting_structure": "a measured one from the Crystallography Open Database"}, "values": {"electronic_permittivity": 2.82, "refractive_index": 1.68, "principal_refractive_indices": [1.667, 1.677, 1.69], "birefringence": 0.023, "reflectance_below_the_gap": 0.064, "electronic_polarisability_Å3_per_formula_unit": 24.0, "electronic_permittivity_tensor": [[2.85, 0, 0], [0, 2.81, 0], [0, 0, 2.78]], "born_charges_e": [{"site": "Cs1", "mean": 1.32, "tensor": [[1.37, 0, 0.01], [0, 1.26, 0], [0, 0, 1.34]]}, {"site": "Cs2", "mean": 1.33, "tensor": [[1.43, 0, 0], [0, 1.31, 0], [-0.01, 0, 1.25]]}, {"site": "Mn", "mean": 1.8, "tensor": [[1.89, 0, 0.06], [0, 1.82, 0], [0.08, 0, 1.71]]}, {"site": "Br1", "mean": -1.11, "tensor": [[-1.62, 0, 0.03], [0, -0.83, 0], [0.04, 0, -0.87]]}, {"site": "Br2", "mean": -1.12, "tensor": [[-0.97, 0, -0.23], [0, -0.88, 0], [-0.23, 0, -1.51]]}, {"site": "Br3", "mean": -1.12, "tensor": [[-1.05, 0.17, 0.14], [0.22, -1.34, -0.3], [0.11, -0.28, -0.96]]}]}, "ground_state": {"method": "r²SCAN+U+rVV10", "program": "dft", "energy_above_hull_meV_per_atom": 23, "magnetic_order": "antiferromagnetic"}, "notes_on_the_results": {"notes": ["The remaining notes are on the crystal's structure and ground state.", "Another structure of this formula, one built by analogy in space group I4/mmm, lies 12 meV per atom below the crystal."]}, "run_times": {"this_property": ["HSE06 single point (28 atoms, 4 k-points, spin-polarised): 1.8 min on 16 vCPUs (Intel Xeon).", "HSE06 DFPT permittivity and Born charges with their ground state (28 atoms, 4 k-points, further k-points of its own for the field's response, spin-polarised): 17 min on 32 vCPUs (Intel Xeon).", "Together these used 9.7 vCPU-hours."]}}